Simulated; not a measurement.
{"formula": "Ag2TeSe3", "space_group": "Cc", "property": "surface energy and work function", "of": {"face": "(0 0 1)", "terminations": ["2 Se, with Ag2Te at 1.45 Å beneath it as cut", "Se, with Ag2Te at 1.70 Å beneath it as cut"]}, "method": {"name": "r²SCAN+rVV10 on a slab", "program": "dft", "known_error": "In our r²SCAN tests, work functions were 0.2 eV too low on average and up to 0.7 (37 faces of 16 crystals), and five elements' mean surface energies within 21% of measurement; compounds' are untested."}, "notes": ["The surface stress is rough: in our test on one face of a metal, it went from 0.8 to 1.9 N/m with the mesh and the thickness.", "The cut parts a slightly buckled plane of atoms, and a face that ends in the whole plane can have very different values.", "The cut breaks 14.4 Ag–Se (2.78 to 2.95 Å) and 7.2 Te–Se (2.68 to 3.06 Å) bonds per nm², for the two new faces together.", "The slab's two sides differ, so its energy and stress are their means, and any pair of numbers is in the order of the terminations.", "The slab is bare and stoichiometric. A learned potential (PET-OMat) chose its cut and starting positions, from which r²SCAN+rVV10 relaxed it, with its middle held. A reconstruction may have been missed, and no other thickness was tried.", "The values leave out spin–orbit coupling.", "The remaining notes are on the crystal's structure and ground state.", "r²SCAN+rVV10 puts Cu's and Ag's filled d levels too high, so such a compound's gap is typically 0.6 to 1.1 eV too narrow, and can close."], "caution": "The crystal's structure or ground state is in some doubt; see the notes after the results.", "values": {"mean_surface_energy_J_per_m2": 0.49, "work_function_eV": [5.41, 4.93], "mean_tensile_surface_stress_averaged_over_directions_N_per_m": 0.3, "outer_atoms_move_out_from_slab_middle_A": [{"Se": {"least": -0.17, "greatest": 0.0}}, {"Se": -0.29}]}, "structure": {"cell": {"a": 6.919, "b": 12.022, "c": 7.983, "beta": 124.62}, "sites": [["Ag", "4a", 0, 0.003, 0], ["Ag", "4a", -0.0092, 0.3349, 0.5084], ["Te", "4a", 0.0079, 0.33, 0.014], ["Se", "4a", 0.4813, 0.3443, 0.2291], ["Se", "4a", 0.4883, -0.0056, 0.2264], ["Se", "4a", 0.4897, 0.3229, 0.7483]], "relaxed_in": "r²SCAN+rVV10", "starting_structure": "a calculated one from the Alexandria database", "slab": {"atoms": 24, "thickness_A": 13.1, "surface_cell": {"a": 6.92, "b": 6.94, "gamma": 119.9}}}, "ground_state": {"method": "r²SCAN+rVV10", "program": "dft", "energy_above_hull_meV_per_atom": 4, "magnetic_order": "none"}, "notes_on_the_results": {"notes": ["Another cut of this face gives 0.59 J/m², as the mean of its two sides.", "The remaining notes are on the crystal's structure and ground state.", "The crystal's relaxation moved far from the starting structure."]}, "run_times": {"this_property": ["The learned potential PET-OMat, first guess at the structure, which DFT may not use (12 atoms): 11 s on 4 vCPUs (AMD EPYC).", "The learned potential PET-OMat, screening and relaxations of candidate slabs, 4 runs (at most 112 atoms): from 78 s (1 face) to 8.1 min (17 faces) on 16 vCPUs (AMD EPYC), summing to 13 min.", "r²SCAN+rVV10 relaxation in a fixed cell, 5 runs (cell with vacuum): from 2.8 min (24 atoms, 36 k-points, 6 steps) to 9.0 min (48 atoms, 15 k-points, 11 steps) on 16 vCPUs (Intel Xeon), summing to 25 min.", "r²SCAN+rVV10 single point, 8 runs: from 28 s (12 atoms, 640 k-points) to 3.6 min (48 atoms, 35 k-points, cell with vacuum) on 16 vCPUs, summing to 15 min.", "Together these used 14 vCPU-hours.", "These runs were for 5 cuts of its faces together."]}}